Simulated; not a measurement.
{"formula": "Ag2Mo2O7", "space_group": "P-1", "property": "point defect", "of": {"defect": "N on O's site", "site": ["O", "2i", 0.1388, 0.7502, 0.8383]}, "method": {"name": "r²SCAN supercell at one k-point, searched from several starting structures in PBEsol, corrected for its size, and set against HSE06's band edges", "program": "VASP 6.6.1, with our DFT code for the band edges and the permittivity, and pydefect 0.10.1 for the correction", "known_error": "Twenty-four acceptors' levels were 0.26 eV from measured ones on average, and mostly too deep; formation energies were 0.5 eV off for Schottky and Frenkel pairs, nearly all in halides, and a like calculation of neutral oxygen vacancies was 0.8 eV off."}, "notes": ["The remaining notes are on the crystal's structure and ground state.", "r²SCAN puts Cu's and Ag's filled d levels too high, so such a compound's gap is typically 0.8 to 1.5 eV too narrow, and can close."], "caution": "Some of these results are doubtful; see the notes after them.", "structure": {"cell": {"a": 6.07, "b": 7.523, "c": 7.672, "alpha": 111.51, "beta": 92.5, "gamma": 113.14}, "sites": [["Ag", "2i", 0.2061, 0.2135, 0.2255], ["Ag", "2i", 0.2266, 0.7286, 0.5428], ["Mo", "2i", 0.2408, 0.7295, 0.0433], ["Mo", "2i", 0.3293, 0.3247, 0.7472], ["O", "2i", 0.075, 0.3789, 0.8928], ["O", "2i", 0.1388, 0.7502, 0.8383], ["O", "2i", 0.1669, 0.0537, 0.6667], ["O", "2i", 0.2501, 0.3902, 0.5647], ["O", "2i", 0.3571, 0.6409, 0.2682], ["O", "2i", 0.374, 0.9904, 0.2174], ["O", "2i", 0.4955, 0.3347, 0.0329]], "relaxed_in": "r²SCAN", "starting_structure": "a measured one from the Crystallography Open Database"}, "values": {"host_band_gap_eV": 3.08, "stable_charges": null, "transition_levels": [{"charges": "+3/+2", "above_valence_band_eV": 0.52, "below_conduction_band_eV": 2.56}, {"charges": "+2/+1", "above_valence_band_eV": null, "below_conduction_band_eV": null}, {"charges": "+1/0", "above_valence_band_eV": null, "below_conduction_band_eV": null}, {"charges": "0/-1", "above_valence_band_eV": 1.05, "below_conduction_band_eV": 2.03}], "formation_energy_with_fermi_level_at_valence_band_top_eV": {"+3": 2.52, "+2": 3.04, "+1": null, "0": 4.19, "-1": 5.24}, "formation_energy_with_fermi_level_in_mid_gap_eV": 3.7, "growth_for_these_energies": {"chemical_potentials_from_elements_at_0_K_eV": {"N": -1.03, "O": -0.83}, "in_equilibrium_with": ["elemental Ag", "N₂ gas at 1000 K and 1 bar", "solid Ag₄Mo₅O₁₇ (structure by analogy)"]}, "unpaired_electrons": {"+3": 0, "+2": 1, "+1": 0, "0": 1, "-1": 0}, "capture_of_a_carrier": {"charge_before": 0, "captures": "electron", "zero_phonon_line_eV": 2.03, "relaxation_energy_eV": 0.4, "mean_phonon_energy_meV": 59, "huang_rhys_factor": null, "classical_barrier_to_nonradiative_capture_eV": 1.64, "emission_peak_if_radiative_eV": 1.63, "emission_width_at_300_K_eV": 0.4}}, "ground_state": {"method": "r²SCAN", "program": "our DFT code", "energy_above_hull_meV_per_atom": 0, "magnetic_order": "none"}, "notes_on_the_results": {"notes": ["Charges from +3 to −1 were calculated, in a supercell of 88 atoms whose images lie 10.0 Å apart. There, at one mean-value k-point, away from Γ, VASP relaxed 18 defect structures with PBEsol, and then, with r²SCAN, the best at each charge that the defect held. A relaxation stops, often at its first step in the second functional, once it is predicted to gain under 4 meV more in the first or 8 meV in the second, and that gain is counted. One that runs out of steps may have up to 50 meV left. The size correction (after Kumagai and Oba) uses a static permittivity of 10 to 24 by axis. Of three sites it is on the one that is lowest at a charge of −1, by 0.35 and 0.41 eV in PBEsol. Its other charges were started only there, and on another site its levels may differ. Of the seven sites that O has, only three were calculated.", "Aligned by the mean electrostatic potential, HSE06's valence-band top lies 0.75 eV below r²SCAN's, and its conduction-band bottom 0.34 eV above r²SCAN's, whose gap is 2.00 eV with the supercell's settings. Unless it is said below, a deep level stays put while those edges move, so its depth changes by that edge's shift.", "At a charge of −1, it has 1 Mo at 1.72 Å, where O had 1 Mo at 1.75 Å. At a charge of 0, with one unpaired electron and 72% of the atoms' spin on three Ag, one N and one O, it has 1 Mo at 1.74 Å and 1 Ag at 2.07 Å, where O had 1 Mo at 1.75 Å and 1 Ag at 2.27 Å. At a charge of +2, with one unpaired electron and 57% of the atoms' spin on one N and one O, it has 1 O at 1.38 Å, where O had 1 Mo at 1.75 Å (of which 1 Mo is now 1.95 Å away), and lies 0.4 Å off the site, and one O atom has moved 1.1 Å towards the defect's site. At a charge of +3, it has 1 O at 1.33 Å, where O had 1 Mo at 1.75 Å (of which 1 Mo is now 2.13 Å away), and one O atom has moved 1.5 Å towards the defect's site.", "By these energies the crystal can't form from O₂ at 1000 K and 1 bar (−1.10 eV for O), so the growth that needs the least of that gas is taken, whether or not it is the best.", "At a charge of 0 the defect can capture an electron from the conduction-band bottom, which frees 2.03 eV. The atoms then move, by 3.2 amu^½ Å in mass-weighted distance, and give 0.40 eV to phonons, so the emission peaks at 1.63 eV. Of that relaxation, 0.19 eV is the correction for the cell's size, mostly for the ions' polarisation beyond it. The motion and its forces are only those within the cell. By the forces that set off that motion, the phonons' mean energy is 59 meV, and so the Huang–Rhys factor is 6.8. That makes the band 0.36 eV wide at half its height in the cold, and 0.40 eV at 300 K. The two states' parabolas cross 1.6 eV up, which is the classical barrier to capture without light. Any error in HSE06's gap passes into these energies. Stiff modes rule the phonons' mean energy, and far softer ones the atoms' motion, so that Huang–Rhys factor can't be trusted. The electron is taken from its band's edge, though by this method it first traps itself in this crystal, by 0.28 eV, which would lower the zero-phonon line by as much. In our tests in GaN, this method's emission peaks were 0.15 to 0.9 eV too low.", "The closed shell at a charge of +1 came out unstable beside a stable open one, from whose structure it wasn't started. So a lower form or spin of it may have been missed, and its energy and levels aren't settled.", "These numbers aren't settled, and are only for information. The charges that came out stable are +3, +2, 0 and −1. With the Fermi level at the valence-band top, the formation energy came out at 3.96 eV at a charge of +1. Counted from the valence-band top, the runs put the level (+2/0) at 0.57 eV.", "The level (+3/+2) lies inside r²SCAN's own valence band, and would leave the gap if it moved with that edge to HSE06's. Its structure at a charge of +1 isn't described here, and may differ by bonds that are broken or made. Only the nearest neighbours are listed, so longer bonds may be left out. In such a compound of Mo, HSE06's gap may be too wide as well as too narrow, and the levels' depths err with it. The edges' error also passes into the formation energies of charged states, and of those with a shallow or localised carrier.", "Another form of this crystal is 2 meV per atom lower, so this one may be unstable to a distortion that this supercell can't hold."]}, "run_times": {"this_property": ["Our DFT code, r²SCAN single point (22 atoms, 36 k-points): 15 s on 4 vCPUs (AMD EPYC).", "Our DFT code, HSE06 single point with band energies (22 atoms, 36 k-points, bands at 2 k-points): 2.8 min on 16 vCPUs (AMD EPYC).", "Our DFT code, r²SCAN single point with band energies (22 atoms, 64 k-points, bands at 4 k-points): 10 s on 16 vCPUs (AMD EPYC).", "Our DFT code, r²SCAN DFPT Γ-point phonons, permittivity and Born charges with their ground state (22 atoms, 64 k-points, further k-points of its own for the field's response): 92 s on 16 vCPUs (AMD EPYC).", "pydefect, finite-size charge corrections, 27 runs: 2 to 7 s each on 4 vCPUs, summing to 87 s.", "Its runs, timed or not, include those on the perfect crystal, and any on an element, but not those behind its hull of competing phases."]}}